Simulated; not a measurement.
{"formula": "Ag2HgSiTe3Se", "space_group": "Cm", "property": "relaxed structure and formation energy", "method": {"name": "r²SCAN+rVV10", "program": "dft", "known_error": "On compounds with a large volume per atom in our tests, it missed measured formation enthalpies by 0.06 eV per atom and volumes by 1.7% on average. Its competing phases and elements may have used any of our builds. Put on one zero, their energies agreed within 0.13 meV per atom in nine of ten, but about one magnetic run in fifty ended in another state."}, "notes": ["A learned potential took the relaxation's first steps, and DFT finished it. No distortion of lower symmetry was looked for, except any that an order of spins or orbitals brings, so the crystal may be unstable against one.", "The values with spin–orbit coupling rest on a further run, with no atom moved. All the others leave it out.", "The hull is built from a list of measured and predicted phases of these elements, in the same method. Most of those were relaxed by a learned potential and then loosely by DFT, which in a few left the potential's cell as it was.", "In our tests the cohesive energies of 22 transition metals missed by 0.4 eV per atom on average, and a compound carries its elements' errors in proportion.", "A label such as Te1 counts that element's sites, in the structure's order.", "Our list of phases has no other structure of this formula, so none was compared.", "r²SCAN+rVV10 puts Cu's and Ag's filled d levels too high, so such a compound's gap is typically 0.6 to 1.1 eV too narrow, and can close."], "caution": "Some of these results are doubtful; see the notes after them.", "structure": {"cell": {"a": 8.889, "b": 8.701, "c": 7.447, "beta": 125.55}, "sites": [["Ag", "4b", 0, 0.2259, 0], ["Hg", "2a", 0.4059, 0, 0.4877], ["Si", "2a", 0.9628, 0, 0.532], ["Te", "2a", 0.3158, 0, 0.7897], ["Te", "4b", 0.3719, 0.2748, 0.27], ["Se", "2a", 0.8376, 0, 0.7218]], "relaxed_in": "r²SCAN+rVV10", "before_relaxation": {"source": "a calculated one from the Open Quantum Materials Database", "space_group": "Cm", "cell": {"a": 8.827, "b": 8.901, "c": 7.611, "beta": 124.98}, "sites": [["Ag", "4b", 0, 0.2346, 0], ["Hg", "2a", 0.4961, 0, 0.5093], ["Si", "2a", 0.9953, 0, 0.5231], ["Te", "2a", 0.3504, 0, 0.769], ["Te", "4b", 0.381, 0.2749, 0.2683], ["Se", "2a", 0.8888, 0, 0.7402]]}}, "values": {"formation_energy_eV_per_atom": -0.145, "energy_above_hull_meV_per_atom": 45, "cohesive_energy_eV_per_atom": 2.91, "band_gap_eV": 0.51, "gap_is_direct": true, "least_direct_gap_eV": 0.51, "density_g_per_cm3": 6.42, "volume_Å3_per_atom": 29.29, "magnetic_order": "none", "formation_energy_with_spin_orbit_eV_per_atom": -0.142, "band_gap_with_spin_orbit_eV": 0.42, "least_direct_gap_with_spin_orbit_eV": 0.42, "dimensions_of_bonding": 3, "is_polar": true, "nearest_neighbours_Å": {"Si–Se": 2.25, "Si–Te": 2.54, "Ag–Se": 2.6, "Hg–Te": 2.79}, "neighbours": {"Ag": "1 Se at 2.60 Å and 3 Te (1 at 2.72, 1 at 2.80 and 1 at 2.83 Å) [AgSeTe₃, with angles of 93 to 125°]", "Hg": "3 Te (1 at 2.79 and 2 at 2.80 Å) and 1 Se at 3.16 Å [HgTe₃Se, with angles of 90, 112, 117 and 119°]", "Si": "1 Se at 2.25 Å and 3 Te (2 at 2.54 and 1 at 2.55 Å) [SiSeTe₃ tetrahedron, angles 101 to 115°]", "Te1": "1 Si at 2.55 Å, 1 Hg at 2.79 Å and 2 Ag at 2.80 Å", "Te2": "1 Si at 2.54 Å, 2 Ag at 2.72 and 2.83 Å and 1 Hg at 2.80 Å", "Se": "1 Si at 2.25 Å, 2 Ag at 2.60 Å and 1 Hg at 3.16 Å"}, "shortest_distances_of_other_pairs_Å": {"Ag–Si": 3.84, "Ag–Hg": 3.85, "Ag–Ag": 3.93}, "lowest_mixture_of_other_formulas": [{"formula": "Hg2SiTe4", "space_group": "I-4", "share_of_atoms": 0.438, "formation_energy_eV_per_atom": -0.147, "structure_is_by_analogy": true}, {"formula": "Ag2Te", "space_group": "P2_1/c", "share_of_atoms": 0.375, "formation_energy_eV_per_atom": -0.081, "structure_is_from": "the Materials Project"}, {"formula": "SiSe2", "space_group": "P2_1/c", "share_of_atoms": 0.188, "formation_energy_eV_per_atom": -0.504, "structure_is_by_analogy": true}], "energy_above_that_mixture_meV_per_atom": 45}, "notes_on_the_results": {"notes": ["With a gap as narrow as this crystal's, r²SCAN+rVV10 can put the wrong valley lowest, as it does in Ge.", "The crystal's relaxation moved far from the starting structure.", "Through its 3 Te and 1 Se, Ag shares corners with 4 Ag (Ag–Se/Te–Ag 98 to 117°), 4 Hg and 4 Si. Through its 3 Te and 1 Se, Hg shares corners with 8 Ag and 4 Si. Through its 3 Te and 1 Se, Si shares corners with 8 Ag and 4 Hg.", "The formation energy is relative to fcc Ag, solid Hg, diamond Si, trigonal Te and trigonal Se.", "The SiSe₂ in the mixture lies 15 meV per atom below a measured form, which is in space group Ibam (COD 2107125).", "No moments survive from a start with parallel spins.", "The band gap is direct, at Γ.", "Spin–orbit coupling changes the gap by at most a third, and on average narrows the direct gaps by under a third of the least one, so the bands are taken not to be inverted by it."]}, "run_times": {"relaxation_and_ground_state": ["The learned potential PET-MAD, first guess at the structure, which DFT may not use (8 atoms): 10 s on 4 vCPUs (Intel Xeon).", "r²SCAN+rVV10 single point, 4 runs (8 atoms): from 11 s (36 k-points, spin-polarised) to 37 s (6×6×6 k-mesh) on 4 vCPUs, summing to 89 s.", "r²SCAN+rVV10 relaxation (8 atoms, 75 k-points, 9 steps): 52 s on 4 vCPUs (Intel Xeon Platinum 8488C).", "r²SCAN+rVV10 single point with band energies, 2 runs (8 atoms, 100 k-points): 22 s (bands at 10 k-points) and 1.7 min (bands at 177 k-points) on 4 vCPUs (Intel Xeon Platinum 8488C).", "r²SCAN+rVV10+SOC single point with band energies, 2 runs (8 atoms, 60 k-points): 50 s (bands at 8 k-points) and 67 s (with a search for the band edges over many further k-points) on 4 vCPUs.", "Together these used 26 vCPU-minutes."]}}